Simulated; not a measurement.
{"formula": "Sn5PTe4", "space_group": "Imm2", "property": "optical response and colour of a metal", "method": {"name": "r²SCAN+rVV10", "program": "dft", "known_error": "In our tests on 21 metals, its reflectance near 633 nm missed the measured one by 4 percentage points in the median, but by 19 to 28 in copper, TiN and AuAl₂, and in an earlier test by 38 in VN."}, "notes": ["The spectrum is that of independent particles, without local fields or spin–orbit coupling. The free electrons' damping isn't calculated, but taken as 0.1 eV. The transitions between bands are smeared by 0.1 eV, and their lifetimes, which would smooth peaks and dips, are left out.", "A reflectance is a flat surface's at normal incidence, and the colour is that of its mirror reflection in daylight. They and ε are means over polarisations. The film is free-standing and has that mean ε, and the sunlight is AM1.5G. The sphere is far smaller than the wavelength, and a value for a range is a mean over photon energy. The dip is the lowest clear local minimum from 390 to 750 nm, and its place is only rough.", "The lowest plasmon is taken as the first energy at which ε₁ rises through zero with an ε₂ under 2, or under 5 if that zero is sharp. The strongest peak of energy loss can lie far higher. Over 8 eV ε₁ often grazes zero, so the plasmon can be many eV wide, and another zero could have counted. Its energy hasn't been tested against measurement."], "structure": {"cell": {"a": 4.296, "b": 31.013, "c": 4.489}, "sites": [["Sn", "2a", 0, 0, 0], ["Sn", "4d", 0, 0.2017, 0.0894], ["Sn", "4d", 0, 0.413, 0.0739], ["P", "2b", 0, 0.5, 0.1174], ["Te", "4d", 0, 0.0992, 0.1032], ["Te", "4d", 0, 0.3019, 0.1003]], "relaxed_in": "r²SCAN+rVV10", "starting_structure": "a calculated one from the Alexandria database"}, "values": {"unscreened_plasma_energy_of_free_electrons_eV": 3.46, "least_unscreened_plasma_energy_over_polarisations_eV": 3.22, "polarisation_of_plasmon_and_onset": "along a", "lowest_plasmon_eV": 15.08, "interband_onset_eV": null, "reflectance_percent": {"450 nm": 64, "550 nm": 69, "633 nm": 70, "650 nm": 70}, "permittivity_at_633_nm": {"ε1": -12, "ε2": 48}, "dip_in_reflectance": {"wavelength_nm": 480, "reflectance_percent": 63}, "interband_ε2": {"0.5 eV": 26, "0.75 eV": 5.8, "1 eV": 9.0, "1.25 eV": 21, "1.5 eV": 47, "2 eV": 44, "3 eV": 18, "5 eV": 4.3}, "plasmonic_quality_−ε1/ε2_at_633_nm": 0.25, "colour_CIELAB": {"L*": 86, "a*": 1, "b*": 3, "C*": 4}, "sunlight_absorbed_by_an_opaque_piece_percent": 38, "daylight_through_a_10_nm_film_percent": 12, "width_of_hyperbolic_range_eV": 0.0, "absorption_of_a_small_sphere_in_water_um2_per_um3": {"400 to 700 nm": 9.7, "700 to 1350 nm": 1.6}, "mean_interband_ε2_from_800_to_2500_nm": 19}, "ground_state": {"method": "r²SCAN+rVV10", "program": "dft", "energy_above_hull_meV_per_atom": 59, "magnetic_order": "none"}, "notes_on_the_results": {"notes": ["The free electrons' plasma energy is 3.46 eV (3.7 along a, 3.2 along b and 3.5 along c). The plasmon is given for light polarised along a, where the crystal conducts best. That polarisation's ε₁ first rises through zero at 0.80 eV, but with an ε₂ of 8.1 that is too damped to count as a plasmon. The lowest zero that is sharp, or has little loss, is the plasmon at 15.08 eV.", "Up to 8 eV, the mean ε₂ of the transitions between bands has local peaks of 63 at 1.7 eV and 5.7 at 5.6 eV. For light polarised along a, the ε₂ of the transitions between bands is already over 1 at 0.3 eV, the lowest energy that is looked at, so no onset is given. A clear window, in which it stays under 1 just above the plasmon, is looked for only where the plasmon lies under 5 eV.", "At 633 nm, depending on the polarisation, it reflects 69% along a, 74% along b and 68% along c, a contrast of 6 points.", "Between 0.5 and 5 eV, a small sphere of it in water absorbs with its most prominent peak at 4.82 eV, where its cross-section for each volume is 124 μm² per μm³ and ε is −3.7 + 4.0i for the polarisation that absorbs most. The sphere's plasmon needs ε₁ near −3.5 and a small ε₂.", "From 1.74 eV to 1.88 eV, ε₁ is negative for one polarisation and positive for another, and that is the widest of several such stretches. But to count as hyperbolic it has to be larger in size than ε₂ in both, and no such range is 0.05 eV wide. Within that stretch it comes nearest at 1.82 eV, where ε is −8.8 + 53i along a, 13 + 72i along b and −7.6 + 50i along c."]}, "run_times": {"this_property": ["r²SCAN+rVV10 single point with independent-particle optics (10 atoms, 200 k-points, 151 bands, k·p interpolation between the k-points): 3.1 min on 4 vCPUs (AMD EPYC)."]}}